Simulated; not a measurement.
{"step": "AlClI3* → AlClI2* + I*", "face": "NiAl(100)", "about": "Part of a network of reactions for the thermal atomic layer deposition of NiAl on itself. The slab was cut from the crystal at rev-vdW-DF2's lattice (a = 2.881 Å), and is 8.6 Å thick, with its lowest 57% of atoms held and Al outermost. In rev-vdW-DF2 its surface energy is 26% above that of the lowest face that was tried, (110), at chemical potentials midway between those of the film's equilibria with its two neighbouring solids. In rev-vdW-DF2's tests of this slab with Cl, CO and an adatom, a finer k-mesh than the energies' moved an energy of adsorption by up to 0.02 eV (1.4%), a wider cell (where the site was the same) by 0.007 eV (0.4%), and more held layers by 0.03 eV (1.9%), where the percentages are of those energies' mean size.", "method": "Plane-wave PAW DFT in our DFT code. rev-vdW-DF2 made the structures and vibrations, from starts that learned potentials proposed, and r²SCAN+rVV10, optB88-vdW and RPBE are single points on those structures. optB88-vdW is close kin to rev-vdW-DF2, so their agreement shows little, and RPBE has no dispersion, so it binds large fragments too weakly. A star marks what is adsorbed. Each fragment is alone in its cell on a clean face, where a film that grows is crowded and rough. Energies are electronic, with no zero-point energy unless they say so. The slab is Al48Ni36, with its lowest 48 atoms held, in a cell of 1.00 nm² by 27.5 Å, with a dipole correction. Its k-mesh is 2×2 shifted for structures and 3×3 shifted for energies, which are extrapolated from a Gaussian smearing of 0.2 eV. Each energy had a search for lower electronic states. rev-vdW-DF2's also tested for a magnet, and the other methods have spin only where it found one. Wavenumbers are with the slab held still, so by the reduced mass the stretch of a bond to one of its atoms is too low, by up to about half where that atom is much the lighter. Reactants and products are each at their lowest found, and apart, from runs that aren't among those timed here. Atoms count as bonded within 1.22 times the sum of their covalent radii plus 0.1 Å, and hollows of different stacking aren't told apart.", "search": "The learned potential PET-MAD began 18 scans and 40 guesses with the bonds half made, and refined the lowest, which it also tried at 24 other places. Another learned potential climbed from 32 copies of the lowest tops. DFT tried 2 of the lowest paths, and a lower one may exist. Moves between sites and conformers are taken to be faster than the step. One calculator jumped between all these structures, which is the likely cause of any warning on its trajectory's energy.", "known_errors": ["Against 15 barriers of small molecules on Ru, Rh, Ir and NiAl, derived from measurements (three are those of functionals that match molecular beams, one of them RPBE), the mean absolute error was 0.41 eV (46% of the mean size) in rev-vdW-DF2, 0.50 (55%) in r²SCAN+rVV10, 0.35 (39%) in optB88-vdW and 0.16 (18%) in RPBE. On average rev-vdW-DF2 put the 7 from the gas 0.56 eV (77%) too low, the 5 splittings on the surface 0.29 eV (31%) too low and the 3 recombinations 0.28 eV (22%) too high. In rev-vdW-DF2, 29 differences between them of over 0.2 eV (0.87 on average) were 58% off, and 86% had the right sign. So rev-vdW-DF2 missed our pass mark (0.2 eV and 25%, with differences under 50% off and 85% right in sign). RPBE met it. Trends between faces are barely tested. No measured case had a halogen, a precursor or a large ligand, or was on Mo or a silicide.", "In all 26 whole reactions that were checked against tabulated enthalpies (of metal halides, carbonyls and RuO₄), all four methods put the way from the gaseous precursor to the film too far uphill, by a mean 1.6 to 1.9 eV a molecule (47% to 57% of the mean size). Their spread doesn't show this error, and how it's shared among the steps is unknown.", "A random 162 steps were searched again on PET-MAD alone, about three times as hard and from another seed. In rev-vdW-DF2 its top was over 0.1 eV lower (about 14% of a typical barrier) in 24, and that much higher in 11. Only 10 of the lower ones were converged saddles that lead to the products, and those were at most 0.5 eV lower.", "As a test of the program alone, VASP made r²SCAN+rVV10 single points on the same structures for 1099 steps of smaller fragments without spin. Its barriers differed from our DFT code's by a mean 0.004 eV (0.6% of their mean size), and by at most 0.03."], "outcome": "The top is a saddle that was converged on DFT's forces, with a negative curvature along its mode. DFT relaxations from its two sides gave the structures before and after it. Those could stop at 0.05 eV/Å, so either may be a shelf and no true minimum.", "top_above_the_reactants_eV": {"rev-vdW-DF2": 0.03, "r²SCAN+rVV10": 0.05, "optB88-vdW": 0.02, "RPBE": 0.01, "range": "0.04 eV, of values near zero (0.03 eV without RPBE)"}, "reaction_energy_eV": {"rev-vdW-DF2": -0.12, "r²SCAN+rVV10": -0.22, "optB88-vdW": -0.11, "RPBE": -0.47, "range": "0.36 eV, 157% of their mean size (0.11 eV without RPBE)", "signs": "agree"}, "rates": {"about": "By transition-state theory, at kT/h over the highest in free energy of the top and the two sides, with no tunnelling, diffusion or count of equivalent paths. Where two fragments meet, a constant is per site, and is to be multiplied by both coverages. The adsorbate's atoms vibrate harmonically on a rigid slab, with imaginary modes and those under 50 cm⁻¹ raised to that, which understates the entropy of what is loosely bound.", "°C": [200, 300, 400], "forward": {"rev-vdW-DF2_zero_point_change_to_the_top_eV": 0.0, "rev-vdW-DF2_prefactor_over_the_top_at_300_°C_per_s": "1.3e+12", "log10_rate_constant_per_s": {"rev-vdW-DF2": [11.8, 11.8, 11.9], "r²SCAN+rVV10": [11.6, 11.7, 11.8], "optB88-vdW": [11.9, 11.9, 12.0], "RPBE": [12.0, 12.1, 12.1], "range": [0.4, 0.4, 0.3], "range_without_RPBE": [0.3, 0.2, 0.2]}}, "backward": {"rev-vdW-DF2_zero_point_change_to_the_top_eV": -0.02, "rev-vdW-DF2_prefactor_over_the_top_at_300_°C_per_s": "1.9e+12", "log10_rate_constant_per_s": {"rev-vdW-DF2": [10.8, 11.1, 11.3], "r²SCAN+rVV10": [9.6, 10.1, 10.4], "optB88-vdW": [11.0, 11.2, 11.4], "RPBE": [7.3, 8.2, 8.8], "range": [3.7, 3.0, 2.6], "range_without_RPBE": [1.4, 1.1, 1.0]}}}, "in_rev-vdW-DF2": {"apart": {"AlClI3*": "Al to 1 Al; Cl to 1 Al; I to 1 Al (×3)", "AlClI2*": "Al to 1 Al; I to 1 Al (×2)", "I*": "I to 2 Al"}, "along_the_path": {"before": {"eV_against_the_top_on_the_structures_mesh": -0.04, "parting_Al1–I5_Å": 3.23, "bonded": "Al to 1 Al; Cl to 1 Al; I to 1 Al (×3)"}, "top": {"eV_against_the_top_on_the_structures_mesh": 0.0, "parting_Al1–I5_Å": 4.05, "bonded": "Al to 1 Al; Cl to 1 Al; I to 1 Al (×3)"}, "after": {"eV_against_the_top_on_the_structures_mesh": -0.04, "parting_Al1–I5_Å": 4.7, "bonded": "Al to 1 Al; Cl to 1 Al; I to 1 Al (×2); I to 2 Al"}}, "at_the_top": {"bonds_to_the_slab_Å": {"Al1–Al(s)": [2.54], "Cl2–Al(s)": [2.36], "I3–Al(s)": [2.7], "I4–Al(s)": [2.7], "I5–Al(s)": [2.65]}, "own_bonds_Å": {"Al1–Cl2": 2.39, "Al1–I3": 3.0, "Al1–I4": 3.0}, "bader_charge_e": -2.33, "bader_charges_e": {"Al1": 0.65, "Cl2": -0.89, "I3": -0.69, "I4": -0.69, "I5": -0.7}, "work_function_eV": {"clean": 4.22, "with_it": 4.36}, "largest_move_of_a_slab_atom_Å": 0.12, "wavenumbers_cm-1": "22i 28 30 31 39 39 71 89 94 103 114 142 157 227 290", "structure_Å": "Al1 0.00 0.00 2.38; Cl2 1.33 1.99 2.41; I3 -2.63 1.39 2.72; I4 2.30 -1.89 2.72; I5 -2.24 -3.37 2.53; Al(s) -0.27 -0.40 -0.11; Al(s) 1.33 1.99 0.05; Al(s) -2.62 1.21 0.03; Al(s) 2.13 -1.96 0.03; Al(s) -1.83 -2.75 -0.01"}}, "run_times": ["a search for a fragment's poses with the learned potential PET-MAD (89 atoms): 540 s on 16 vCPUs (AMD EPYC).", "a search for a step's saddles with the learned potential PET-MAD (89 atoms): 524 s on 16 vCPUs (AMD EPYC).", "rev-vdW-DF2 search for a saddle and its ends in our DFT code, with the learned potential PET-MAD choosing the steps (89 atoms): 1,109 s on 16 vCPUs (Intel Xeon).", "rev-vdW-DF2 relaxation of a slab in our DFT code (84 atoms): 53 s on 16 vCPUs (Intel Xeon).", "rev-vdW-DF2 single point on a slab in our DFT code, with a search for lower electronic states, 3 runs (84 to 89 atoms): 37 to 426 s each on 16 vCPUs (AMD EPYC, Intel Xeon).", "r²SCAN+rVV10 single point on a slab in our DFT code, with a search for lower electronic states, 2 runs (84 to 89 atoms): 130 to 299 s each on 16 vCPUs (AMD EPYC, Intel Xeon).", "optB88-vdW single point on a slab in our DFT code, with a search for lower electronic states, 2 runs (84 to 89 atoms): 65 to 73 s each on 16 vCPUs (AMD EPYC, Intel Xeon).", "RPBE single point on a slab in our DFT code, with a search for lower electronic states, 2 runs (84 to 89 atoms): 32 to 44 s each on 16 vCPUs (AMD EPYC, Intel Xeon).", "searches for saddles and their ends with a learned potential, and not DFT (89 atoms): 19 s on one shared H100.", "rev-vdW-DF2 force constants of an adsorbate by finite differences in our DFT code (89 atoms): 510 s on 16 vCPUs (Intel Xeon)."]}